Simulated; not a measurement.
{"formula": "NiS2", "space_group": "Pa-3", "property": "relaxed structure and formation energy", "method": {"name": "r²SCAN", "program": "dft", "known_error": "On compounds other than oxides and halides in our tests, it missed measured formation enthalpies by 0.06 eV per atom and volumes by 1.6% on average. Its competing phases and elements may have used any of our builds. Put on one zero, their energies agreed within 0.13 meV per atom in nine of ten, but about one magnetic run in fifty ended in another state."}, "notes": ["A learned potential took the relaxation's first steps, and DFT finished it. No distortion of lower symmetry was looked for, except any that an order of spins or orbitals brings, so the crystal may be unstable against one.", "The hull is built from a list of measured and predicted phases of these elements, in the same method. Most of those were relaxed by a learned potential and then loosely by DFT, which in a few left the potential's cell as it was.", "In our tests the cohesive energies of 22 transition metals missed by 0.4 eV per atom on average, and a compound carries its elements' errors in proportion.", "The formation energy is relative to ferromagnetic fcc Ni and orthorhombic S₈.", "Its gap is called direct or indirect in the zone of the magnetic cell, which is twice as large as the crystal's primitive cell and folds its bands.", "r²SCAN's large moments can open a gap in a chalcogenide or pnictide of Fe, Co or Ni that is really a metal, as FeSe is, though a real gap may also be over twice as wide.", "r²SCAN can choose the wrong magnetic order, or give one to a crystal that really has none."], "caution": "Some of these results are doubtful; see the notes after them.", "values": {"formation_energy_eV_per_atom": -0.429, "energy_above_hull_meV_per_atom": 0, "cohesive_energy_eV_per_atom": 3.95, "band_gap_eV": 0.55, "gap_is_direct": false, "least_direct_gap_eV": 0.82, "density_g_per_cm3": 4.42, "volume_Å3_per_atom": 15.39, "magnetic_order": "antiferromagnetic", "kind_of_order_is_decided_in_this_method": true, "net_moment_μB_per_formula_unit": 0.0, "dimensions_of_bonding": 3, "is_polar": false, "nearest_neighbours_Å": {"S–S": 2.07, "Ni–S": 2.4}, "neighbours": {"Ni": "6 S at 2.40 Å [NiS₆ octahedron, angles 86 to 94°]", "S": "1 S at 2.07 Å and 3 Ni at 2.40 Å"}, "lowest_mixture_of_other_formulas": [{"formula": "Ni3S4", "space_group": "Fd-3m", "share_of_atoms": 0.778, "formation_energy_eV_per_atom": -0.484, "structure_is_from": "the Materials Project"}, {"formula": "S", "share_of_atoms": 0.222}], "energy_above_that_mixture_meV_per_atom": -52}, "measured": ["Measured at 295 K: a = 5.686 Å (Zeitschrift für Kristallographie 186, 213, 1989; COD 9008392). The relaxed volume is 0.5% larger. In the measured cell, the relaxed fractional coordinates put every atom within 0.01 Å of its measured place.", "The measured enthalpy of formation is −0.431 eV per atom, taken here to be of the form with space group Pa-3 (quoted by Tiwari et al., arXiv:2101.04767, 2021).", "The measured band gap is 0.3 eV, at room temperature, from optical studies, taken here to be of the form with space group Pa-3 (quoted by Krishnakumar and Sarma, arXiv:cond-mat/0308340, 2003).", "The measured magnetic order is antiferromagnetic, noncollinear, with weak ferromagnetism below 30 K (quoted by Yasui et al., arXiv:2407.19636, 2024).", "The measured ordered moment of its Ni atoms is 1.2 μB, at 1.5 K, by neutron diffraction, on a powder (Iraola et al., arXiv:2504.02063, 2025).", "The measured Néel temperature is about 39 K, by neutron diffraction, on a powder (Iraola et al., arXiv:2504.02063, 2025).", "The measured highest Raman-active phonon that isn't an LO mode is 490 cm⁻¹, by Raman scattering (quoted by Wang et al., Journal of Chemical Physics, 2007).", "A measured enthalpy of formation is usually for about 298 K, and from the elements in their standard states. It includes zero-point motion and the heat that the compound and its elements take up from 0 K, which a calculated formation energy leaves out.", "A measured gap includes the effects of vibrations and of spin–orbit coupling, which usually narrow it, and an optical one is lower again by the exciton's binding. Where the gap is indirect, a value that isn't said to be direct or indirect may be the lowest direct gap.", "A real order can be non-collinear, or repeat over a longer distance than any of the few arrangements that are calculated.", "An ordered moment that is measured by neutrons includes the orbital part, and in an antiferromagnet is lowered by zero-point fluctuations of the spins, while a calculated one is the spin within a sphere.", "Measured: band gap 0.3 eV (cubic pyrite, 300 K, optical studies).", "Measured: band gap 0.3 eV (pyrite).", "Measured: density 4.47 g/cm³ (vaesite, from X-ray cell).", "Measured: density 4.45 g/cm³ (vaesite, pyrite type, X-ray density from cell).", "Measured: density 4.45 g/cm³ (pycnometry).", "Measured: formation enthalpy -140 kJ/mol (298 K).", "Measured: formation enthalpy -131.38 kJ/mol (cubic, 298.15 K).", "Measured: volume 15.24 Å³/atom (135 K, diffraction).", "Measured: volume 15.33 Å³/atom (diffraction)."], "structure": {"cell": {"a": 5.695}, "sites": [["Ni", "4a", 0, 0, 0], ["S", "8c", 0.3953, 0.3953, 0.3953]], "relaxed_in": "r²SCAN", "before_relaxation": {"source": "a measured one from the Crystallography Open Database", "space_group": "Pa-3", "cell": {"a": 5.686}, "sites": [["Ni", "4a", 0, 0, 0], ["S", "8c", 0.3948, 0.3948, 0.3948]]}}, "notes_on_the_results": {"notes": ["Through its 6 S, Ni shares corners with 12 Ni (Ni–S–Ni 114°).", "Another structure of this formula, one from the Materials Project in space group P2_1/c, lies 90 meV per atom above the crystal.", "Not all of this formula's structures in our list were calculated, and another may lie nearer to the crystal in energy than the one that is 90 meV per atom higher.", "The relaxed crystal is itself among the listed phases, one from the Materials Project, and the Materials Project or the COD lists a sample in its space group."]}, "run_times": {"relaxation_and_ground_state": ["r²SCAN single point, 5 runs (12 atoms): from 8 s (54 k-points, spin-polarised) to 23 s (432 k-points, spin-polarised) on 4 vCPUs (AMD EPYC), summing to 67 s.", "r²SCAN single point, 10 runs (spin-polarised): from 8 s (12 atoms, 250 k-points, light settings) to 23 s (24 atoms, 6×6×6 k-mesh) on 16 vCPUs, summing to 2.6 min.", "r²SCAN relaxation, 3 runs (spin-polarised, 5 steps): from 6 s to 20 s (both of those: 12 atoms, 250 k-points) on 16 vCPUs (AMD EPYC), summing to 40 s.", "r²SCAN single point with band energies, 2 runs (24 atoms, 6×6×6 k-mesh, spin-polarised): 31 s (bands at 70 k-points) and 50 s (bands at 55 k-points) on 16 vCPUs.", "Together these used 78 vCPU-minutes."]}}